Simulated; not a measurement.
{"formula": "MnRu6Al5", "space_group": "Cmmm", "property": "Bader charges", "method": {"name": "r²SCAN, with Bader's analysis of the density", "program": "our DFT code", "known_error": "In our tests on over 100 crystals, our DFT code's and VASP's mean charges of an element differed by 0.01 e in the median, and by about 0.3 e at most, in perchlorates, where our DFT code's match a calculation with all the electrons."}, "notes": ["Sites are numbered by element in the order of the structure's list, and are given only where an element's atoms differ by 0.05 e or more.", "A Bader charge is not an oxidation state: in a salt it's usually smaller, and in an alloy it also counts how the atoms share the space.", "Our own script averages the atoms' charges, and gives any maximum of the density on a bond between two like atoms of a non-metal or metalloid to those atoms.", "Electrons between the atoms, as in an electride, count as an atom's unless the density has a maximum there.", "The remaining notes are on the crystal's structure and ground state.", "r²SCAN can give a metal moments that are too large, or that the real one lacks, and can choose the wrong order."], "structure": {"cell": {"a": 4.211, "b": 12.643, "c": 5.963}, "sites": [["Mn", "2a", 0, 0, 0], ["Ru", "4l", 0, 0.5, 0.248], ["Ru", "8n", 0, 0.166, 0.2502], ["Al", "2d", 0, 0, 0.5], ["Al", "4i", 0, 0.3336, 0], ["Al", "4j", 0, 0.3347, 0.5]], "relaxed_in": "r²SCAN", "starting_structure": "a calculated one from the Alexandria database"}, "values": {"mean_charges_e": {"Mn": 0.73, "Ru": -1.83, "Al": 2.05}, "charges_of_unlike_sites_e": {"Ru1": -1.72, "Ru2": -1.88}, "mean_basin_volumes_Å3": {"Mn": 9.8, "Ru": 20.7, "Al": 5.0}}, "ground_state": {"method": "r²SCAN", "program": "our DFT code", "energy_above_hull_meV_per_atom": 3, "magnetic_order": "antiferromagnetic"}, "run_times": {"this_property": ["Our DFT code, r²SCAN single point with Bader charges (24 atoms, 280 k-points, spin-polarised): 52 s on 16 vCPUs (AMD EPYC)."]}}